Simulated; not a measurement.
{"formula": "ZnNpO4", "space_group": "Cmmm", "property": "relaxed structure and formation energy", "method": {"name": "r²SCAN", "program": "dft", "known_error": "On compounds of Pa to Cm in our tests, with or without rVV10, it missed over 50 measured formation enthalpies by 0.07 to 0.08 eV per atom and 147 volumes by 2.2% on average."}, "notes": ["A learned potential took the relaxation's first steps, and DFT finished it. No distortion of lower symmetry was looked for, except any that an order of spins or orbitals brings, so the crystal may be unstable against one.", "The values with spin–orbit coupling rest on a further run, with no atom moved and the spins started along c. All the others leave it out. With Pa to Cm we haven't tested the coupling's effect on the formation energy against measurement, and it can differ much between functionals and between programs.", "The hull is built from a list of measured and predicted phases of these elements, in the same method. Most of those were relaxed by a learned potential and then loosely by DFT, which in a few left the potential's cell as it was.", "In our tests the cohesive energies of Th to Cm missed by up to 1 eV per atom.", "A label such as O1 counts that element's sites, in the structure's order.", "The formation energy is relative to hcp Zn, α-Np and O₂ molecules.", "Our list of phases has no other structure of this formula, so none was compared.", "A partly filled 5f shell has several states in r²SCAN, and a calculation can end in one that is up to 0.1 eV per atom above the lowest, with another gap and another ranking of the magnetic orders.", "The moments on neptunium are the spins alone, without the orbital moment, which opposes the spin and is usually as large or larger. The real moments on neptunium, and their order, may be quite different, or they may vanish.", "Neptunium has no stable isotope, so this crystal is radioactive.", "Its gap is called direct or indirect in the zone of the magnetic cell, which is twice as large as the crystal's primitive cell and folds its bands. r²SCAN puts the filled 5f levels of neptunium too high and the empty ones too low, so the real gap may be much wider than r²SCAN's, as it was by 1.5 to 2 eV in our tests of three dioxides.", "With spin–orbit coupling a gap in r²SCAN is usually too narrow, so it needn't be nearer the real one than the gap without.", "r²SCAN can choose the wrong magnetic order, or give one to a crystal that really has none."], "structure": {"cell": {"a": 6.527, "b": 6.5, "c": 3.482}, "sites": [["Zn", "2a", 0, 0, 0], ["Np", "2c", 0.5, 0, 0.5], ["O", "4h", 0.2072, 0, 0.5], ["O", "4i", 0, 0.3026, 0]], "relaxed_in": "r²SCAN", "before_relaxation": {"source": "a calculated one, made by putting other elements into a structure from the Materials Project or the Crystallography Open Database and relaxing it with the learned potential PET-OMat", "space_group": "Cmmm", "cell": {"a": 6.632, "b": 6.637, "c": 3.476}, "sites": [["Zn", "2a", 0, 0, 0], ["Np", "2c", 0.5, 0, 0.5], ["O", "4h", 0.2074, 0, 0.5], ["O", "4i", 0, 0.3054, 0]]}}, "values": {"formation_energy_eV_per_atom": -2.534, "energy_above_hull_meV_per_atom": 0, "cohesive_energy_eV_per_atom": 5.4, "band_gap_eV": 1.32, "gap_is_direct": false, "least_direct_gap_eV": 1.37, "density_g_per_cm3": 8.24, "volume_Å3_per_atom": 12.31, "magnetic_order": "antiferromagnetic", "kind_of_order_is_decided_in_this_method": true, "net_moment_μB_per_formula_unit": 0.0, "formation_energy_with_spin_orbit_eV_per_atom": -2.574, "band_gap_with_spin_orbit_eV": 1.11, "dimensions_of_bonding": 3, "is_polar": false, "nearest_neighbours_Å": {"Np–O": 1.91, "Zn–O": 1.97}, "neighbours": {"Zn": "6 O (2 at 1.97 and 4 at 2.20 Å, the nearest two 180° apart) [ZnO₆ octahedron, uneven bonds, angles 76 to 104°]", "Np": "6 O (2 at 1.91 and 4 at 2.16 Å, the nearest two 180° apart) [NpO₆ octahedron, uneven bonds, angles 73 to 107°]", "O1": "1 Np at 1.91 Å and 2 Zn at 2.20 Å", "O2": "1 Zn at 1.97 Å and 2 Np at 2.16 Å"}, "shortest_distances_of_other_pairs_Å": {"Zn–Zn": 3.48, "Np–Np": 3.48, "Zn–Np": 3.69}, "lowest_mixture_of_other_formulas": [{"formula": "NpO3", "space_group": "I4/mcm", "share_of_atoms": 0.667, "formation_energy_eV_per_atom": -2.971, "structure_is_by_analogy": true}, {"formula": "ZnO", "space_group": "P6_3mc", "share_of_atoms": 0.333, "formation_energy_eV_per_atom": -1.636, "structure_is_from": "the Materials Project"}], "energy_above_that_mixture_meV_per_atom": -7}, "notes_on_the_results": {"notes": ["Through its 6 O, Zn shares edges with 2 Zn, and corners with 8 Np. Through its 6 O, Np shares edges with 2 Np, and corners with 8 Zn."]}, "run_times": {"relaxation_and_ground_state": ["r²SCAN single point, 13 runs: from 8 s (6 atoms, 160 k-points, light settings) to 29 s (12 atoms, 80 k-points, spin-polarised, light settings) on 4 vCPUs, summing to 3.8 min.", "r²SCAN single point, 8 runs (spin-polarised): from 7 s (12 atoms, 96 k-points, light settings) to 32 s (12 atoms, 256 k-points) on 16 vCPUs (Intel Xeon), summing to 2.1 min.", "r²SCAN relaxation (6 atoms, 250 k-points, spin-polarised, 8 steps): 1.7 min on 4 vCPUs (Intel Xeon).", "r²SCAN single point with band energies, 3 runs (12 atoms, 256 k-points, spin-polarised): from 34 s (bands at 22 k-points) to 50 s (bands at 130 k-points) on 16 vCPUs (Intel Xeon), summing to 2.1 min.", "r²SCAN single point with band energies (12 atoms, 48 k-points, bands at 12 k-points, spin-polarised): 20 s on 4 vCPUs (AMD EPYC).", "r²SCAN+SOC single point with band energies, 2 runs (12 atoms, 48 k-points): 53 s (bands at 12 k-points) and 3.3 min (with a search for the band edges over many further k-points) on 16 vCPUs (Intel Xeon).", "Together these used 2.6 vCPU-hours."]}}